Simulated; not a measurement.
{"formula": "Hf4AlSn", "space_group": "I422", "property": "electric field gradients and quadrupole couplings", "method": {"name": "r²SCAN", "program": "dft", "known_error": "In our tests on 74 crystals, 83 quadrupole couplings of various elements lay typically 10% from the measured ones, and within 25% four times in five, though small ones can be far off."}, "notes": ["The gradients are for atoms at rest. Vzz is the tensor's principal value of largest size. A coupling is the size of eQVzz/h, for the isotope's tabulated quadrupole moment Q (Stone, IAEA, INDC(NDS)-0833, 2021).", "Spin–orbit coupling is left out, which can move the gradients at and beside Hf and Sn. In our tests it moved some heavy elements' by next to nothing, and Bi's in Bi₂Se₃ by over half."], "caution": "Some of these results are doubtful; see the notes after them.", "values": {"sites": {"Hf": {"Vzz_1e21_V_per_m2": -10.6, "asymmetry": 0.07, "isotope": "177Hf", "quadrupole_coupling_size_MHz": 863, "highest_NQR_line_MHz": 185}, "Al": {"Vzz_1e21_V_per_m2": 2.65, "asymmetry": 0.0, "Vzz_axis": "along c (towards a neighbouring Sn)", "isotope": "27Al", "quadrupole_coupling_size_MHz": 9.38, "highest_NQR_line_MHz": 2.81}, "Sn": {"Vzz_1e21_V_per_m2": 8.6, "asymmetry": 0.0}}}, "structure": {"cell": {"a": 6.858, "c": 5.391}, "sites": [["Hf", "8j", 0.1505, 0.6505, 0.25], ["Al", "2a", 0, 0, 0], ["Sn", "2b", 0, 0, 0.5]], "relaxed_in": "r²SCAN", "starting_structure": "a guess, made by putting other elements into a known structure and scaling its cell"}, "ground_state": {"method": "r²SCAN", "program": "dft", "energy_above_hull_meV_per_atom": 29, "magnetic_order": "none"}, "notes_on_the_results": {"notes": ["By Löwdin's projections, Al's p orbital along the axis of Vzz holds 0.68 electrons, and the two across it 0.97 each on average. These counts move charge from anions to cations, so they compare only between sites with like neighbours, and to about 0.03 electron. In our tests such counts followed large changes of a gradient, but not always those of about 10%.", "At Hf and Sn, a coarser mesh of k-points may change the gradient by up to a quarter, or by 0.04 × 10²¹ V/m² where it is small."]}, "run_times": {"this_property": ["r²SCAN single point with electric field gradients (6 atoms, 15×15×15 k-mesh): 16 s on 16 vCPUs (AMD EPYC).", "r²SCAN single point with electric field gradients (6 atoms, 1,536 k-points): 36 s on 4 vCPUs (AMD EPYC).", "r²SCAN single point (6 atoms, 9×9×9 k-mesh): 26 s on 4 vCPUs (AMD EPYC).", "Together these used 8.4 vCPU-minutes."]}}